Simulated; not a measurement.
{"formula": "MgZrPd4Zn2", "space_group": "P4/mmm", "property": "plasma frequency and Fermi velocity", "method": {"name": "r²SCAN", "program": "The DFT code and BoltzTraP2 26.3.1", "known_error": "In our tests on 28 metals, its plasma frequencies missed the measured ones by 13% in the median and were mostly too high, most of all in the magnets Fe and FeSn, at 1.7 and 2.6 times the measured."}, "notes": ["BoltzTraP2 interpolated the bands from 384 irreducible k-points. The sums over the Fermi surface are at 300 K, without spin–orbit coupling. The plasma frequency is Drude's, unscreened. All electrons are taken to have one mean free path λ, which isn't calculated. Correlations that make electrons heavier are left out."], "values": {"plasma_frequency_eV": 5.31, "rms_fermi_velocity_1e5_m_per_s": 6.11, "resistivity_times_mean_free_path_1e-16_ohm_m2": 11.7, "lowest_plasma_frequency_eV": 3.94, "highest_plasma_frequency_eV": 5.88, "resistivity_times_mean_free_path_along_best_axis_1e-16_ohm_m2": 9.61, "resistivity_times_mean_free_path_along_worst_axis_1e-16_ohm_m2": 20.6}, "structure": {"cell": {"a": 4.57, "c": 5.95}, "sites": [["Mg", "1a", 0, 0, 0], ["Zr", "1d", 0.5, 0.5, 0.5], ["Pd", "4i", 0, 0.5, 0.2426], ["Zn", "1b", 0, 0, 0.5], ["Zn", "1c", 0.5, 0.5, 0]], "relaxed_in": "r²SCAN", "starting_structure": "a calculated one from the Open Quantum Materials Database"}, "ground_state": {"method": "r²SCAN", "program": "dft", "energy_above_hull_meV_per_atom": 25, "magnetic_order": "none"}, "notes_on_the_results": {"notes": ["The plasma frequency is 5.88 eV in the ab plane and 3.94 along c, with a root mean square of 5.31. On their own k-mesh, these sums have 0.45 states per eV and atom at the Fermi level.", "The resistivity times λ is 9.61 × 10⁻¹⁶ Ω m² in the ab plane and 20.6 along c, with a harmonic mean of 11.7."]}, "run_times": {"this_property": ["r²SCAN single point with band energies, 2 runs (8 atoms, 360 k-points): 18 s (bands at 165 k-points) and 20 s (bands at 70 k-points) on 4 vCPUs.", "r²SCAN single point with band energies, 3 runs (8 atoms, 360 k-points): from 8 s (bands at 384 k-points) to 13 s (bands at 320 k-points) on 16 vCPUs (AMD EPYC), summing to 33 s.", "BoltzTraP2, band interpolation and Boltzmann transport, 3 runs (8 atoms, 5 bands): from 8 s (70 irreducible k-points) to 9 s (384 irreducible k-points) on 4 vCPUs (AMD EPYC), summing to 25 s.", "Together these used 13 vCPU-minutes."]}}